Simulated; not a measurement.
{"conductor": "Cu (fcc)", "boundary": "Σ19 (532)[-111] symmetric tilt boundary", "disorientation_deg": 46.8, "series": ["The resistance of grain boundaries in Cu (fcc): symmetric tilt about [-111]", "The resistance of the Σ19 (532)[-111] symmetric tilt boundary in cubic conductors"], "method": "Landauer transmission at zero bias between two semi-infinite perfect crystals, from plane-wave PAW DFT in our DFT code, in r²SCAN, PBEsol and LAK (the meta-GGA of Lebeda, Aschebrock and Kümmel), all on one structure. The junction's potential comes from a slab of 165 atoms, with about 15 Å or more of each crystal, k-points that span 38 Å or more, a Gaussian smearing of 0.1 eV and no search for lower electronic states. The program then solved that slab again with Fermi–Dirac occupations at 300 K, on k-points that it chose for an error of 1% in the resistance (416 inequivalent ones in r²SCAN, where the table of runs counts the first run's). Each crystal's potential comes from a bulk run of its own. The plane waves fade out smoothly around 450 eV in r²SCAN, 360 eV in PBEsol and 570 eV in LAK. The conductance per area, G, is averaged over the electrons' energies at 300 K, with the atoms at rest, and is summed over 973 inequivalent k-points in r²SCAN, which the program refined. With G₁ and G₂ the perfect crystals' ballistic conductances, the specific resistance is 1/G − (1/G₁ + 1/G₂)/2, a formula that takes the arriving electrons' directions to be randomised. 1 fΩ m² is 10⁻¹⁵ Ω m².", "structure_found_by": "The clean boundary is flat, ordered and at 0 K. 748 trials on interatomic potentials, ranked by the learned potential PET-MAD, proposed its forms. r²SCAN relaxed the best in a periodic bicrystal, whose boundaries are about 12 Å apart, and this is the lowest that ended soundly, or the simplest that ties with it. It was then set between two perfect crystals at r²SCAN's lattice, which were held at the offset of that bicrystal's grains, and r²SCAN relaxed the 18 Å between them again, in a slab with about 7 Å or more of each.", "tests": "On 15 ordered grain boundaries in 11 conductors, 25 Å of each crystal in the slab changed the resistance by at most 0.5%. Relaxing a region about 10 Å thicker around each of those boundaries changed its resistance by at most 2%. As a second code, SIESTA with TBtrans repeated 200 of our smaller ordered boundaries in PBEsol, on the same structures and by the same formula. Of those, 95 had a guest, and 183 were drawn at random. It gave no result on 2 more. Our DFT code's whole resistance differed from SIESTA's by a median 1.3%, and by at most 20%.", "lab_check": "This method missed its lab check. As a share of what measured polycrystals show for each boundary crossed, which is itself uncertain by up to twofold, the median resistance of clean coincidence boundaries was about 90% in Al, 20% in Cu and 20% in Ni. Against less certain measurements it was about 50% in Au and 80% in Mo. Aluminium's coherent twin resisted 9 times as much as in its one measurement, in each of two programs. Earlier studies by this method missed too, as real boundaries in bulk metals resisted more than the calculated ones.", "results": {"r²SCAN": {"specific_resistance_fOhm_m2": 0.162, "conductance_per_fOhm_m2": 0.9581, "perfect_crystal's_ballistic_conductance_per_fOhm_m2": 1.13, "percent_of_channels_reflected": 15.5, "program's_estimate_of_the_k_sum's_error_in_the_conductance_percent": 0.4}, "PBEsol": {"specific_resistance_fOhm_m2": 0.161, "conductance_per_fOhm_m2": 0.9602, "perfect_crystal's_ballistic_conductance_per_fOhm_m2": 1.14, "percent_of_channels_reflected": 15.5, "program's_estimate_of_the_k_sum's_error_in_the_conductance_percent": 0.5}, "LAK": {"specific_resistance_fOhm_m2": 0.167, "conductance_per_fOhm_m2": 0.9514, "perfect_crystal's_ballistic_conductance_per_fOhm_m2": 1.13, "percent_of_channels_reflected": 15.9, "program's_estimate_of_the_k_sum's_error_in_the_conductance_percent": 0.4}}, "range_across_methods_as_percent_of_their_mean": 4.0, "resistivity_that_one_such_boundary_across_a_line_every_10_nm_would_add_uOhm_cm": {"r²SCAN": 1.62, "PBEsol": 1.61, "LAK": 1.67}, "the_boundary": {"about": "In r²SCAN, for the clean boundary in the periodic bicrystal. A bond joins atoms within 3.05 Å. An atom is disturbed if its neighbours lie, as a root mean square, over a tenth of the shortest bond from their places in either grain.", "lattice_constants_A": [3.576, 3.576, 3.576], "energy_J_m2": 0.943, "excess_volume_A3_per_A2": 0.23, "repeat's_area_A2": 39.4, "the_boundary's_plane_is": "no mirror or glide plane", "disturbed_atoms_per_nm2": 40.6, "net_bonds_missing_per_nm2": 15.2, "shortest_distances_A": {"bicrystal": {"Cu–Cu": 2.31}, "bulk": {"Cu–Cu": 2.53}}}, "its_electrons": {"method": "r²SCAN", "percent_reflected_at_0.15_eV_below_the_Fermi_level_at_it_and_0.15_eV_above": [15, 15, 17], "least_and_most_Bader_charge_e": {"between_the_crystals": {"Cu": [-0.06, 0.07]}, "in_the_lower_crystal": {"Cu": 0.0}}}, "structure": {"repeat_in_the_plane_A": [[6.1932, 0.0, 0.0], [-2.0644, 6.3629, 0.0]], "lower_crystal": {"fills_the_heights_below_A": 3.227, "vectors_A": [[6.1932, 0.0, 0.0], [-2.0644, 6.3629, 0.0], [0.0, -2.5117, 0.29]], "atoms_A": [["Cu", 3.822, 3.135, 5.982]]}, "atoms_between_A": [["Cu", 5.884, 0.291, 3.374], ["Cu", 3.82, 4.146, 3.664], ["Cu", 3.821, 1.636, 3.954], ["Cu", 1.758, 5.48, 4.248], ["Cu", 1.758, 2.967, 4.535], ["Cu", 1.754, 0.454, 4.813], ["Cu", -0.308, 4.303, 5.104], ["Cu", -0.307, 1.795, 5.409], ["Cu", 3.819, 5.649, 5.711], ["Cu", 3.82, 3.154, 5.991], ["Cu", 3.826, 0.641, 6.257], ["Cu", 1.761, 4.467, 6.568], ["Cu", 1.761, 1.948, 6.847], ["Cu", -0.311, 5.802, 7.114], ["Cu", -0.313, 3.304, 7.418], ["Cu", 5.9, 0.784, 7.752], ["Cu", 3.804, 4.666, 8.096], ["Cu", 3.825, 2.168, 8.301], ["Cu", 1.775, 6.026, 8.515], ["Cu", 1.754, 3.42, 8.868], ["Cu", 1.768, 0.898, 9.156], ["Cu", -0.331, 4.815, 9.421], ["Cu", -0.308, 2.278, 9.721], ["Cu", 3.94, 6.216, 10.378], ["Cu", 3.847, 3.651, 10.493], ["Cu", 3.878, 1.169, 10.576], ["Cu", 1.806, 5.031, 10.655], ["Cu", 1.734, 2.247, 11.155], ["Cu", -0.086, 6.261, 11.603], ["Cu", -0.102, 3.769, 11.609], ["Cu", 2.359, 3.936, 12.621], ["Cu", 4.456, 0.034, 12.629], ["Cu", 4.343, 2.497, 12.771], ["Cu", 4.472, 5.075, 13.051], ["Cu", 0.381, 1.274, 13.173], ["Cu", 0.279, 3.706, 13.913], ["Cu", 0.321, 6.23, 14.028], ["Cu", 2.35, 2.315, 14.366], ["Cu", 2.364, 4.95, 14.737], ["Cu", 4.477, 1.08, 14.873], ["Cu", 4.388, 3.564, 15.165], ["Cu", -1.734, 6.098, 15.412], ["Cu", 0.303, 2.195, 15.801], ["Cu", 0.287, 4.74, 16.131], ["Cu", 2.393, 0.866, 16.372], ["Cu", 2.356, 3.384, 16.671], ["Cu", 2.388, 5.93, 16.967], ["Cu", 4.437, 2.066, 17.226], ["Cu", 4.423, 4.572, 17.503], ["Cu", 0.319, 0.708, 17.803], ["Cu", 0.298, 3.221, 18.119], ["Cu", 0.31, 5.739, 18.418], ["Cu", 2.373, 1.885, 18.69], ["Cu", 2.367, 4.399, 18.978], ["Cu", 4.44, 0.555, 19.27], ["Cu", 4.432, 3.065, 19.555], ["Cu", -1.76, 5.57, 19.841], ["Cu", 0.307, 1.718, 20.136], ["Cu", 0.305, 4.229, 20.431], ["Cu", 2.371, 0.382, 20.725], ["Cu", 2.372, 2.894, 21.011]], "upper_crystal": {"fills_the_heights_above_A": 21.153, "vectors_A": [[-6.1932, 0.0, 0.0], [2.0644, -6.3629, 0.0], [0.0, 2.5117, 0.29]], "atoms_A": [["Cu", 0.307, 3.228, 18.108]]}}, "run_times": ["r²SCAN relaxation between two leads, in our DFT code (109 atoms): 16 s on one H200.", "r²SCAN transmission in our DFT code (165 atoms): 2,748 s on one H200.", "PBEsol transmission in our DFT code (165 atoms): 1,221 s on one H200.", "LAK transmission in our DFT code (165 atoms): 4,326 s on one H200."]}